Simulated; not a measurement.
{"formula": "CsAuPuS3", "space_group": "Cmcm", "property": "band gap", "method": {"name": "HSE06, without phonons or spin–orbit coupling", "program": "dft", "known_error": "We have no test on such magnets, and in our tests on four magnetic dioxides of actinides HSE06 missed the measured gap by 0.3 eV on average."}, "notes": ["The least direct gap is taken within one spin.", "HSE06's band edges were sought on its k-mesh, at points where the ground state's bands lie at or near their edges, and where its own levels pointed to a narrower gap. So a place that symmetry doesn't fix is usually taken from those bands, and is only rough.", "HSE06 with spin–orbit coupling isn't set up here for magnets.", "Spin–orbit coupling, which is left out, splits a partly filled f shell, and may change this gap markedly.", "Coordinates of k are in the reciprocal axes of the conventional cell.", "The remaining notes are on the crystal's structure and ground state.", "A partly filled 5f shell has several states in r²SCAN, and a calculation can end in one that is up to 0.1 eV per atom above the lowest, with another gap and another ranking of the magnetic orders.", "r²SCAN puts the filled 5f levels of plutonium too high and the empty ones too low, so the real gap may be much wider than r²SCAN's.", "r²SCAN+rVV10 can choose the wrong magnetic order, or give one to a crystal that really has none."], "caution": "The crystal's structure or ground state is in some doubt; see the notes after the results.", "values": {"band_gap_eV": 1.22, "gap_type": "indirect", "valence_top_at": "zone-boundary point k = (0, 1, 0)", "conduction_bottom_at": "near k = (0.33, 0, 0)", "least_direct_gap_eV": 1.33, "least_direct_gap_at": "near k = (0.33, 0, 0)", "band_gap_with_spin_orbit_eV": null}, "structure": {"cell": {"a": 4.096, "b": 15.205, "c": 10.367}, "sites": [["Cs", "4c", 0, 0.2605, 0.25], ["Au", "4c", 0, 0.5553, 0.25], ["Pu", "4a", 0, 0, 0], ["S", "4c", 0, 0.9469, 0.25], ["S", "8f", 0, 0.3839, 0.5367]], "relaxed_in": "r²SCAN+rVV10", "starting_structure": "a calculated one from the Alexandria database"}, "ground_state": {"method": "r²SCAN+rVV10", "program": "dft", "energy_above_hull_meV_per_atom": 0, "band_gap_eV": 0.25, "magnetic_order": "ferromagnetic", "kind_of_order_is_decided_in_this_method": false}, "notes_on_the_results": {"notes": ["Both edges belong to the majority spin.", "The remaining notes are on the crystal's structure and ground state.", "The ground state's moments on plutonium are the spins alone, without the orbital moments that spin–orbit coupling brings. The real moments on plutonium, and their order, may be quite different, or they may vanish.", "The magnetic order is undecided, since the lowest states are too close to rank with confidence."]}, "run_times": {"this_property": ["HSE06 single point with band energies, 2 runs (12 atoms, 24 k-points, bands at 5 k-points, spin-polarised): 7.6 to 9.3 min each on 16 vCPUs (Intel Xeon).", "PBEsol+U single point, 2 runs (12 atoms, 10 k-points, spin-polarised): 26 to 43 s each on 4 vCPUs (Intel Xeon).", "PBEsol+U search for the lowest filling of the orbitals (12 atoms, 10 k-points, spin-polarised, light settings): 6.7 min on 4 vCPUs (Intel Xeon).", "Together these used 5.0 vCPU-hours."]}}